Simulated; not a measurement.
{"formula": "Cs2TiP2", "space_group": "Ibam", "property": "refractive index and optical absorption", "method": {"name": "r²SCAN+rVV10 by independent particles, moved to HSE06's gap, without excitons, local fields, phonons or spin–orbit coupling", "program": "dft", "known_error": "In our tests on 54 crystals with direct gaps over 1.2 eV, it missed the refractive index measured below the gap by 3% on average, while Abbe numbers were about a quarter too high, and absorption near the edge was often only half the measured."}, "notes": ["Coordinates of k are in the reciprocal axes of the conventional cell."], "caution": "Some of these results are doubtful; see the notes after them.", "structure": {"cell": {"a": 7.578, "b": 14.076, "c": 6.449}, "sites": [["Cs", "8j", 0.1449, 0.3451, 0], ["Ti", "4a", 0, 0, 0.25], ["P", "8j", 0.1645, 0.0892, 0]], "relaxed_in": "r²SCAN+rVV10", "starting_structure": "a calculated one from the Alexandria database"}, "values": {"refractive_index_at_long_wavelengths": 2.72, "electronic_permittivity": 7.4, "refractive_index_at_589_nm": 2.62, "refractive_index_at_589_nm_by_polarisation": {"along a": 3.01, "along b": 2.75, "along c": 2.02}, "birefringence_at_long_wavelengths": 1.041, "birefringence_at_589_nm": 0.993, "abbe_number": null, "onset_of_direct_absorption_at_1_per_μm_eV": 0.99, "onset_above_band_gap_eV": 0.0, "onset_of_direct_absorption_at_10_per_μm_eV": 1.28, "direct_absorption_at_589_nm_per_μm": 8.9, "efficiency_of_an_ideal_solar_cell_0.5_μm_thick_by_direct_absorption_percent": 31.2}, "ground_state": {"method": "r²SCAN+rVV10", "program": "dft", "energy_above_hull_meV_per_atom": 0, "magnetic_order": "none"}, "notes_on_the_results": {"notes": ["Every transition is moved up by 0.38 eV, which makes the least direct gap 0.99 eV, as in HSE06. That is also its band gap.", "The transition across r²SCAN+rVV10's least direct gap, at the zone-boundary point k = (0, 1, 0), is allowed: its Kane energy 2|p|²/m is 1.56 eV, as a mean over polarisations (0.00 along a, 0.00 along b and 4.7 along c). That is summed over the 2 transitions within about 0.03 eV of the lowest.", "Some polarisation reaches 1 per μm at 0.99 eV, and at 1.98 eV all of them do, a spread of 0.99 eV. By axis, it is first reached at 1.98 eV along a, 1.31 eV along b and 0.99 eV along c.", "Up to 8 eV, the mean ε₂, smoothed by 0.1 eV, has peaks of 6.5 at 1.4 eV, 6.7 at 3.3 eV, 6.3 at 4.0 eV and 8.2 at 4.9 eV.", "Light of 589 nm lies above the direct gap, so the index there is the real part of a complex one, which we haven't tested and which can change fast with the wavelength. The mean index rises by 0.2233 from 656 to 486 nm, for an Abbe number of 7.3, which doesn't count, since the crystal absorbs at or near those wavelengths.", "Sunlight (AM1.5G) offers 49.0 mA/cm² above the band gap of 0.99 eV, of which a film 500 nm thick on a mirror, with no reflection at its front, absorbs 48.6. With only the radiative loss of a perfect absorber with that gap, a film's efficiency would be 31.2%.", "The onsets share the error of HSE06's gap. In our tests on 27 semiconductors to which it gave under 1 eV, HSE06 missed the measured gap by 0.2 eV on average.", "The remaining notes are on the crystal's structure and ground state.", "At its size, the gap in r²SCAN+rVV10 is typically 20 to 40% too narrow, by our tests, and can be under half the real one."]}, "run_times": {"this_property": ["HSE06 single point with band energies (10 atoms, 48 k-points, bands at 4 k-points): 11 s on 16 vCPUs (AMD EPYC).", "r²SCAN+rVV10 single point with independent-particle optics (10 atoms, 96 k-points, 48-point k-mesh for the optics, 110 bands, k·p interpolation between the k-points): 73 s on 4 vCPUs (Intel Xeon).", "r²SCAN+rVV10 single point with independent-particle optics (10 atoms, 96 k-points, 1 k-point for the optics, 28 empty bands): 51 s on 4 vCPUs (Intel Xeon).", "Together these used 11 vCPU-minutes."]}}